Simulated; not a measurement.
{"formula": "GeS2", "space_group": "Fdd2", "property": "relaxed structure and ground state", "method": {"name": "LDA", "program": "dft", "in_general": "The crystal is relaxed with density functional theory in a plane-wave PAW code, using LDA, the local density approximation, with spin. DFT starts from a learned potential's guess (PET-MAD or PET-OMat) where that lies near the starting structure, and from the starting structure too where the guess goes far. A few collinear magnetic orders are tried wherever a moment survives, and the relaxation keeps the starting symmetry unless such an order lowers it. All this is at 0 K, for perfectly ordered crystals, without zero-point energy, spin–orbit coupling, a Hubbard U or long-range dispersion forces.", "caveats": ["Its PAW files were made for PBE, and in tests two programs' LDA formation energies typically differed by 0.01 eV per atom, and by 0.02 in oxides."]}, "values": {"volume_Å3_per_atom": 23.94, "density_g_per_cm3": 3.16, "formation_energy_eV_per_atom": -0.319, "band_gap_eV": 2.16, "least_direct_gap_eV": 2.26, "magnetic_order": "none"}, "structure": {"cell": {"a": 11.645, "b": 22.194, "c": 6.67}, "sites": [["Ge", "8a", 0, 0, 0], ["Ge", "16b", 0.1279, 0.1111, 0.2707], ["S", "16b", 0.0464, 0.4242, 0.2972], ["S", "16b", 0.0559, 0.3715, 0.83], ["S", "16b", 0.0879, 0.2686, 0.4147]], "relaxed_in": "LDA", "starting_structure": "a calculated one from the Materials Project", "before_relaxation": {"space_group": "Fdd2", "cell": {"a": 11.668, "b": 22.674, "c": 7.262}, "sites": [["Ge", "8a", 0, 0, 0], ["Ge", "16b", 0.1211, 0.1128, 0.2565], ["S", "16b", 0.0483, 0.4265, 0.3112], ["S", "16b", 0.0655, 0.3714, 0.795], ["S", "16b", 0.0912, 0.2724, 0.4061]]}}, "notes_on_the_results": {"notes": ["Relaxed GeS₂: space group Fdd2, 18 atoms in the primitive cell, 23.94 Å³ per atom, 3.16 g/cm³", "Neighbours: Ge1 has 4 S at 2.22 Å [GeS₄ tetrahedron, angles 104 to 121°]. Ge2 has 4 S (3 at 2.21 and 1 at 2.23 Å) [GeS₄ tetrahedron, angles 99 to 115°]. S1 has 2 Ge at 2.22 and 2.23 Å (99° apart). S2 has 2 Ge at 2.21 Å (101° apart). S3 has 2 Ge at 2.21 and 2.22 Å (100° apart). The shortest Ge–Ge distance is 3.40 Å.", "Formation energy: −0.319 eV per atom, from Ge (space group Fd-3m) and orthorhombic S₈ (space group Fddd).", "Magnetism: no moments survive from a start with parallel spins.", "Band gap (LDA): 2.16 eV, indirect, from a point near k = (1, 1, 0.2) to a point near k = (0, 0.5, 0.17). The least direct gap is 2.26 eV, at a point near k = (0.06, 0.45, 0.2). Here k is in the reciprocal axes of the conventional cell."]}, "run_times": {"this_calculation": ["The learned potential PET-MAD, first guess at the structure, which DFT may not use (18 atoms): 12 s on 4 vCPUs (AMD EPYC).", "LDA single point, 2 runs (18 atoms): 14 s (20 k-points, spin-polarised) and 16 s (96 k-points) on 4 vCPUs (AMD EPYC).", "LDA relaxation, 2 runs (18 atoms, 20 k-points): 8 s (2 steps) and 18 s (7 steps) on 4 vCPUs (AMD EPYC).", "LDA single point with band energies, 3 runs (18 atoms, 20 k-points): from 10 s (bands at 10 k-points) to 21 s (bands at 42 k-points) on 4 vCPUs (AMD EPYC), summing to 47 s.", "Together these used 7.7 vCPU-minutes."]}}